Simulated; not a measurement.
{"formula": "SrTe2", "space_group": "Pnma", "property": "spin–orbit splittings at the band edges", "method": {"name": "r²SCAN with spin–orbit coupling", "program": "dft", "known_error": "In our tests on 11 semiconductors with no atom heavier than tellurium, r²SCAN's split-off energies were typically 5% under the measured ones (in Carrier and Wei, arXiv:cond-mat/0403409), while its gaps are usually too narrow, and its spin splittings have had only one test against measurement (Sakano et al., arXiv:1205.3005)."}, "notes": ["The bands, and so the gap, were made self-consistent with spin–orbit coupling, with no atom moved.", "The crystal has an inversion, which with time reversal keeps every level twofold, so no band's spins are split.", "Coordinates of k are in the reciprocal axes of the conventional cell.", "The remaining notes are on the crystal's structure and ground state.", "Without spin–orbit coupling, a narrow gap in r²SCAN+rVV10 of a compound of Sb, Te, Hg or Tl can be too wide as well as too narrow.", "With spin–orbit coupling a gap in r²SCAN+rVV10 is usually too narrow, so it needn't be nearer the real one than the gap without."], "structure": {"cell": {"a": 8.038, "b": 4.42, "c": 11.132}, "sites": [["Sr", "4c", 0.1926, 0.25, 0.1495], ["Te", "4c", 0.1084, 0.25, 0.4541], ["Te", "4c", 0.12, 0.25, 0.8396]], "relaxed_in": "r²SCAN+rVV10", "starting_structure": "a calculated one from the Alexandria database"}, "values": {"r²SCAN_gap_without_the_coupling_eV": 0.78, "r²SCAN_gap_with_the_coupling_eV": 0.61, "valence_top_at": "near k = (0.3, 0, 0)", "conduction_bottom_at": "zone-boundary point k = (0.5, 0, 0.5)", "valence_spin_splitting_meV": 0, "valence_spin_splitting_coefficient_α_eV_Å": 0, "conduction_spin_splitting_meV": 0, "conduction_spin_splitting_coefficient_α_eV_Å": 0}, "ground_state": {"method": "r²SCAN+rVV10", "program": "dft", "energy_above_hull_meV_per_atom": 33, "magnetic_order": "none"}, "notes_on_the_results": {"notes": ["Without the coupling, neither edge is a threefold level that lies clear of the other bands, so no split-off energy is given.", "The remaining notes are on the crystal's structure and ground state.", "Another structure of this formula, one built by analogy with a form of BaTe₂, in space group I4/mcm, lies 20 meV per atom below the crystal."]}, "run_times": {"this_property": ["r²SCAN single point, 2 runs (12 atoms): 10 s (30 k-points) and 19 s (120 k-points) on 4 vCPUs (AMD EPYC).", "r²SCAN single point with band energies, 2 runs (12 atoms, 60 k-points): 11 s (bands at 38 k-points) and 18 s (bands at 98 k-points) on 16 vCPUs (AMD EPYC).", "r²SCAN single point with band energies, 2 runs (12 atoms, 60 k-points): 18 s (bands at 23 k-points) and 19 s (bands at 15 k-points) on 4 vCPUs (AMD EPYC).", "r²SCAN+SOC single point with band energies (12 atoms, 40 k-points, with a search for the band edges over many further k-points): 17 s on 16 vCPUs (AMD EPYC).", "Together these used 17 vCPU-minutes."]}}